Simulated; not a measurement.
{"formula": "C11H8FNO", "space_group": "P-1", "property": "effective masses", "method": {"name": "r²SCAN+rVV10 without spin–orbit coupling or phonons, as the bare bands' conductivity masses, averaged over each edge's carriers at 300 K", "program": "The DFT code and BoltzTraP2 26.3.1"}, "notes": ["A carrier's mass is the harmonic mean over directions.", "The distance to the next band is the least at one k-point, among the states within 0.1 eV of the edge.", "A density-of-states mass gives the effective density of states at 300 K, and can lie under the conductivity mass where a band isn't parabolic.", "Values are capped at 50 mₑ. A heavier mass is only rough, and the interpolation's noise can make it far too light.", "Coordinates of k are in the reciprocal axes of the conventional cell.", "The remaining notes are on the crystal's structure and ground state.", "In a crystal of molecules, the gap in r²SCAN+rVV10 was typically 35 to 45% narrower than by G₀W₀ in our tests."], "structure": {"cell": {"a": 3.699, "b": 10.634, "c": 10.818, "alpha": 100.02, "beta": 95.02, "gamma": 99.68}, "sites": [["C", "2i", 0.0194, 0.3723, 0.3689], ["C", "2i", 0.0597, 0.8101, 0.5303], ["C", "2i", 0.0905, 0.3193, 0.4748], ["C", "2i", 0.126, 0.8272, 0.0158], ["C", "2i", 0.1414, 0.8458, 0.1474], ["C", "2i", 0.1913, 0.7037, 0.7403], ["C", "2i", 0.2763, 0.888, 0.6354], ["C", "2i", 0.244, 0.7101, 0.9743], ["C", "2i", 0.2691, 0.6412, 0.85], ["C", "2i", 0.268, 0.74, 0.1836], ["C", "2i", 0.3376, 0.8338, 0.7413], ["H", "2i", 0.0314, 0.8889, 0.9557], ["H", "2i", 0.0575, 0.9237, 0.2096], ["H", "2i", 0.1332, 0.4729, 0.3685], ["H", "2i", 0.2575, 0.3759, 0.56], ["H", "2i", 0.3182, 0.7169, 0.276], ["H", "2i", 0.393, 0.988, 0.6338], ["H", "2i", 0.4342, 0.578, 0.0831], ["H", "2i", 0.5071, 0.8931, 0.8246], ["O", "2i", 0.3486, 0.531, 0.8311], ["N", "2i", 0.325, 0.6596, 0.0798], ["F", "2i", 0.0086, 0.1373, 0.5725]], "relaxed_in": "r²SCAN+rVV10", "starting_structure": "a measured one from the Crystallography Open Database"}, "values": {"electron_mass_mₑ": 17, "electron_masses_by_direction_mₑ": {"at 4° from a": 11, "at 5° from [111]": 19, "at 9° from [01−1]": 31}, "electron_density_of_states_mass_mₑ": 12, "effective_density_of_conduction_states_at_300_K_per_cm3": 1e+21, "conduction_bottom_at": "near k = (0.45, −0.64, 0.31)", "distance_to_the_next_conduction_band_eV": 0.0, "hole_mass_mₑ": 3.9, "hole_masses_by_direction_mₑ": {"along a": 1.4, "at 12° from b": 41, "at 7° from the normal to the ab plane": "over 50"}, "hole_density_of_states_mass_mₑ": 5.3, "effective_density_of_valence_states_at_300_K_per_cm3": 3.1e+20, "valence_top_at": "Γ", "distance_to_the_next_valence_band_eV": 0.07}, "ground_state": {"method": "r²SCAN+rVV10", "program": "dft", "energy_above_hull_meV_per_atom": 262, "magnetic_order": "none"}, "notes_on_the_results": {"notes": ["Holes, whose edge lies at Γ: 1.37 mₑ along a, 41.4 at 12° from b and 120 at 7° from the normal to the ab plane, with a harmonic mean of 3.92. Their density-of-states mass, with all bands and valleys, is 5.34 mₑ. At the edge's own wavevector, the next band lies 0.11 eV lower. Among the states within 0.1 eV of the edge, that vertical distance falls to about 0.07 eV.", "The remaining notes are on the crystal's structure and ground state.", "Its volume ends 9% smaller than in the measured structure from which it began. The calculation leaves out thermal and zero-point expansion."], "on_the_method": {"known_error": "We have no test on crystals of molecules or on bands as narrow as its electrons' and holes', whose masses depend strongly on the functional, and whose real carriers often hop as small polarons."}}, "run_times": {"this_property": ["r²SCAN+rVV10 single point with band energies, 5 runs (44 atoms, 24 k-points): from 7 s (bands at 1 k-point) to 36 s (bands at 320 k-points) on 16 vCPUs (AMD EPYC), summing to 96 s.", "BoltzTraP2, band interpolation and Boltzmann transport (44 atoms, 4 bands, 333 irreducible k-points): 2 s on 4 vCPUs (AMD EPYC).", "Together these used 26 vCPU-minutes."]}}